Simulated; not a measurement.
{"formula": "V3Co2Ga2", "space_group": "R-3m", "property": "Bader charges", "method": {"name": "r²SCAN, with Bader's analysis of the density", "program": "our DFT code", "known_error": "In our tests on over 100 crystals, our DFT code's and VASP's mean charges of an element differed by 0.01 e in the median, and by about 0.3 e at most, in perchlorates, where our DFT code's match a calculation with all the electrons."}, "notes": ["Sites are numbered by element in the order of the structure's list, and are given only where an element's atoms differ by 0.05 e or more.", "A Bader charge is not an oxidation state: in a salt it's usually smaller, and in an alloy it also counts how the atoms share the space.", "Our own script averages the atoms' charges, and gives any maximum of the density on a bond between two like atoms of a non-metal or metalloid to those atoms.", "Electrons between the atoms, as in an electride, count as an atom's unless the density has a maximum there.", "The remaining notes are on the crystal's structure and ground state.", "r²SCAN puts the magnetic metals Cr, Fe and Co too low in energy beside many of their compounds, so one that has been made can seem unstable, most of all where that element is among its competing phases.", "r²SCAN can give a metal moments that are too large, or that the real one lacks, and can choose the wrong order."], "values": {"mean_charges_e": {"V": 0.66, "Co": -0.7, "Ga": -0.29}, "charges_of_unlike_sites_e": {"V1": 0.87, "V2": 0.56}, "mean_basin_volumes_Å3": {"V": 11.0, "Co": 13.6, "Ga": 14.0}}, "structure": {"cell": {"a": 4.136, "c": 17.858}, "sites": [["V", "3a", 0, 0, 0], ["V", "6c", 0, 0, 0.1505], ["Co", "6c", 0, 0, 0.2847], ["Ga", "6c", 0, 0, 0.4222]], "relaxed_in": "r²SCAN", "starting_structure": "a calculated one from the Alexandria database"}, "ground_state": {"method": "r²SCAN", "program": "our DFT code", "energy_above_hull_meV_per_atom": 96, "magnetic_order": "antiferromagnetic"}, "run_times": {"this_property": ["Our DFT code, r²SCAN single point with Bader charges (14 atoms, 675 k-points, spin-polarised): 64 s on 16 vCPUs (Intel Xeon)."]}}